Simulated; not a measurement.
{"formula": "V2MoO8", "space_group": "Cmm2", "property": "Pockels effect", "method": {"name": "r²SCAN perturbation theory for χ⁽²⁾, the Raman tensors and the Born charges, and r²SCAN+rVV10 finite displacements for the vibrations at Γ, in a clamped cell at 0 K and at low optical frequency", "program": "The DFT code, with our own scripts for combining those by Veithen, Gonze and Ghosez's formula", "known_error": "In our tests of χ⁽²⁾, from which the electrons' part follows, on CdTe, ZnGeP₂, GaAs and ZnO, whose gaps in r²SCAN are under 1.5 eV, the largest entries were 1.2, 1.2, 1.35 and 3.2 times those measured with infrared light (ZnO's by Zu et al., arXiv:2304.14532), and a smaller entry was far rougher."}, "notes": ["The electrons' response keeps r²SCAN's own gap, which is about 1.2 eV on its k-mesh, though a mesh can miss the band edges. The electrons' part of r doesn't rest on the vibrations, and is given for its own best directions.", "The remaining notes are on the crystal's structure and ground state.", "A real form can lie above another if it is made at high pressure or temperature. DFT can also misrank two forms, as r²SCAN puts rutile above anatase, and hcp Co above bcc.", "The gap in r²SCAN+rVV10 is typically 20 to 30% too narrow, by our tests."], "values": {"largest_r_pm_per_V": null, "largest_n3r_pm_per_V": null, "largest_n3r_over_the_permittivity_along_the_field_pm_per_V": null, "largest_electrons_part_pm_per_V": 3.55, "refractive_indices_for_light_polarised": {"along a": 2.577, "along b": 2.649, "along c": 1.972}}, "structure": {"cell": {"a": 3.64, "b": 19.148, "c": 4.061}, "sites": [["V", "4e", 0, 0.1878, 0], ["Mo", "2a", 0, 0, 0.0236], ["O", "2a", 0, 0, 0.6059], ["O", "2b", 0, 0.5, 0.1215], ["O", "4e", 0, 0.0978, 0.0991], ["O", "4e", 0, 0.1869, 0.6099], ["O", "4e", 0, 0.291, 0.0839]], "relaxed_in": "r²SCAN+rVV10", "starting_structure": "a calculated one from the Materials Project"}, "ground_state": {"method": "r²SCAN+rVV10", "program": "dft", "energy_above_hull_meV_per_atom": 44, "magnetic_order": "none"}, "notes_on_the_results": {"notes": ["No r is given. A vibration at Γ is imaginary, at 139i cm⁻¹, so in r²SCAN+rVV10 the crystal would distort, unless zero-point motion or heat holds it. The ions' response is given only at a minimum. That vibration's kinetic energy is 57% Mo and 39% O. Moving the atoms along the vibration at 139i cm⁻¹ would lower the space group to Cm.", "The remaining notes are on the crystal's structure and ground state.", "Another structure of this formula, one from the Materials Project in space group Cm, lies 17 meV per atom below the crystal."]}, "run_times": {"this_property": ["r²SCAN DFPT Raman tensors and χ⁽²⁾ with their ground state (11 atoms, 100 k-points, 448-point k-mesh for the field's response in a reduced basis): 41 min on 16 vCPUs (AMD EPYC).", "r²SCAN+rVV10 finite-difference Γ-point phonons with their ground state (11 atoms, 100 k-points): 6.2 min on 16 vCPUs (AMD EPYC).", "r²SCAN DFPT permittivity and Born charges with their ground state (11 atoms, 100 k-points, 120-point k-mesh for the field's response in a reduced basis): 1.8 min on 16 vCPUs (Intel Xeon).", "Together these used 13 vCPU-hours."]}}